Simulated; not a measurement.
{"formula": "Rb2SeCl4", "space_group": "I4/mmm", "property": "band gap", "method": {"name": "HSE06, without phonons or spin–orbit coupling, but for the values that name the coupling", "program": "dft", "known_error": "In our tests on 150 semiconductors to which it gave 1 to 4 eV, HSE06 missed the measured gap by 0.3 eV on average, and was up to about 1 eV too narrow in ionic ones."}, "notes": ["HSE06's band edges were sought on its k-mesh, at points where the ground state's bands lie at or near their edges, and where its own levels pointed to a narrower gap. So a place that symmetry doesn't fix is usually taken from those bands, and is only rough.", "Coordinates of k are in the reciprocal axes of the conventional cell."], "values": {"band_gap_eV": 3.37, "gap_type": "indirect", "valence_top_at": "zone-boundary point k = (0.5, 0.5, 0.5)", "conduction_bottom_at": "near k = (0.52, 0, 0)", "least_direct_gap_eV": 3.43, "least_direct_gap_at": "near k = (0.55, 0, 0)", "band_gap_with_spin_orbit_eV": 3.37}, "structure": {"cell": {"a": 7.21, "c": 8.588}, "sites": [["Rb", "4d", 0, 0.5, 0.25], ["Se", "2a", 0, 0, 0], ["Cl", "8h", 0.2415, 0.2415, 0]], "relaxed_in": "r²SCAN+rVV10", "starting_structure": "a calculated one from the Alexandria database"}, "ground_state": {"method": "r²SCAN+rVV10", "program": "dft", "energy_above_hull_meV_per_atom": 44, "band_gap_eV": 2.46, "magnetic_order": "none"}, "notes_on_the_results": {"notes": ["Spin–orbit coupling doesn't change the gap in r²SCAN on this structure, and so is taken not to change HSE06's."]}, "run_times": {"this_property": ["HSE06 single point with band energies (7 atoms, 75 k-points, bands at 6 k-points): 14 s on 16 vCPUs (Intel Xeon).", "r²SCAN single point, 2 runs (7 atoms): 7 s (75 k-points) and 11 s (192 k-points) on 4 vCPUs (Intel Xeon).", "r²SCAN single point with band energies, 2 runs (7 atoms, 75 k-points): 7 s (bands at 12 k-points) and 11 s (bands at 37 k-points) on 4 vCPUs (Intel Xeon).", "r²SCAN+SOC single point with band energies (7 atoms, 75 k-points, with a search for the band edges over many further k-points): 20 s on 16 vCPUs (Intel Xeon).", "Together these used 11 vCPU-minutes.", "Of these, the runs added for a study of the band edges with spin–orbit coupling (methods run: r²SCAN, r²SCAN+SOC) used 7.7 vCPU-minutes.", "A calculation may also rest on runs that weren't added for it."]}}